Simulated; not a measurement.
{"formula": "YPtF7", "space_group": "P2_1/c", "property": "orbital make-up of the electronic states", "method": {"name": "r²SCAN, with Löwdin's projections of the states", "program": "our DFT code", "known_error": "In our tests on 61 crystals, our DFT code and VASP agreed within 0.05 eV on a centre and 1 point on a share nine times in ten, but another choice of orbitals often changes a share by 10 to 60% of itself, and typically moves a centre by 0.1 eV, or by 0.3 for an early metal's d and 0.7 for a metal's p."}, "notes": ["Our DFT code projects the states on free atoms' orbitals, made orthogonal by Löwdin's method, and our own script averages over energy, so counts and shares are approximate.", "A shell's centre is the mean energy of the middle 80% of its filled states, over all its element's atoms, and its marks are the means around their 10% and 90% points. Its count includes its share of the bonds, so a formally empty shell has one too.", "What a shell has below the lowest energy that is counted, as in the 2s bands of N, O and F, is left out, so its count can be short.", "Energies are from the valence-band top, and states are counted down to −12 eV. A shell may have gaps between its marks, so its centre is a mean and needn't be a level. Weight in a distant band can pull a mark far out, and the centre too.", "The shares of the highest filled and the lowest empty state are means over any states that are degenerate with them. Those within 0.3 eV can differ, since a flatter band nearby can outweigh that state.", "The rest of the states lies in shells that aren't named, such as most elements' outer s, or in no orbital, as between the atoms. Most metals' empty p shells aren't projected on, so their neighbours' counts and shares take in part of that weight.", "The d shell of Y is wide enough to take in part of the neighbours' states, so its weight in the filled states can be too high.", "These states are calculated without spin–orbit coupling, which would split Pt 5d.", "The remaining notes are on the crystal's structure and ground state.", "In our tests on compounds of Rh, Ir, Pd, Pt or Au with oxygen or a halogen, the gap in r²SCAN was typically 30 to 50% narrower than HSE06's, which may itself be too wide.", "With spin–orbit coupling a gap in r²SCAN is usually too narrow, so it needn't be nearer the real one than the gap without."], "caution": "The crystal's structure or ground state is in some doubt; see the notes after the results.", "structure": {"cell": {"a": 8.784, "b": 5.442, "c": 11.871, "beta": 117.69}, "sites": [["Y", "4e", 0.1865, 0.2386, 0.264], ["Pt", "4e", 0.2718, 0.7418, 0.0426], ["F", "4e", 0.0234, 0.7462, 0.95], ["F", "4e", 0.0341, 0.5949, 0.7315], ["F", "4e", 0.2557, 0.5556, 0.1759], ["F", "4e", 0.2749, 0.0626, 0.4582], ["F", "4e", 0.2764, 0.0383, 0.1342], ["F", "4e", 0.294, 0.5664, 0.4136], ["F", "4e", 0.4797, 0.2254, 0.3606]], "relaxed_in": "r²SCAN", "starting_structure": "a calculated one from the Materials Project"}, "values": {"filled_shells": {"Y 4d": {"electrons_per_atom": 0.9, "centre_eV": -3.97, "lower_mark_eV": -6.3, "upper_mark_eV": -2.0}, "Pt 5d": {"electrons_per_atom": 7.3, "centre_eV": -3.22, "lower_mark_eV": -6.7, "upper_mark_eV": -0.1}, "F 2p": {"electrons_per_atom": 5.5, "centre_eV": -3.36, "lower_mark_eV": -5.9, "upper_mark_eV": -1.5}}, "shares_within_0.3_eV_of_the_valence_band_top_percent": {"Pt 5d": 51, "F 2p": 47, "the rest": 1}, "shares_within_0.3_eV_of_the_conduction_band_bottom_percent": {"Pt 5d": 55, "F 2p": 35, "Y 4d": 3, "the rest": 7}, "shares_of_the_highest_filled_state_percent": {"F 2p": 51, "Pt 5d": 48, "the rest": 1}, "shares_of_the_lowest_empty_state_percent": {"Pt 5d": 56, "F 2p": 32, "Y 4d": 3, "the rest": 9}}, "ground_state": {"method": "r²SCAN", "program": "our DFT code", "energy_above_hull_meV_per_atom": 0, "magnetic_order": "none"}, "notes_on_the_results": {"notes": ["The remaining notes are on the crystal's structure and ground state.", "The ground state's band edges weren't searched for again with spin–orbit coupling, so its gap with that may be too wide."]}, "run_times": {"this_property": ["Our DFT code, r²SCAN single point with density of states (36 atoms, 45 k-points, 420-point k-mesh for the density of states): 83 s on 16 vCPUs (AMD EPYC)."]}}